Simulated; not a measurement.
{"series": "Responses to fields and strains: Fluorite oxides with 2 Si on cation sites, in a cell of 32 formula units, as a (111) film at +3% strain", "what_changes": "the host", "about": "These values are gathered from the members' own records, and the series may have further members that aren't given here. A pair of members is compared in the methods that have both. The methods disagree on it if two put it in opposite orders, each by more than any stated margin, and it's otherwise too close to tell if one is within that margin. Signs are counted likewise. A percentage is null where the mean size is within the margin. Agreement between methods doesn't show that they're right.", "quantities": [{"quantity": "the tetragonal phase's static permittivity normal to the film, with its fourfold axis at about 55° to the film's normal", "methods_and_checks": ["DFT, for one domain at 0 K, from structures that the learned potential PET-MAD proposed. Each functional has its own relaxations. Against measurements, the static permittivity of stress-free cells in r²SCAN+rVV10 had errors of −31 to +145% (8 values) in HfO2 and its alloys and −11 to +27% (6 values) in ZrO2 and its alloys."], "members": [{"member": "Hf0.5Zr0.5O2", "note": "In every method the tetragonal cell has distorted with the cell's own period, and only 23 to 27% of the Hf and Zr that could have eight bonds keep them. That can halve its permittivity.", "r²SCAN+rVV10": 22.4, "r²SCAN": 22.8, "PBEsol": 23.5, "LDA": 22.2}, {"member": "HfO2", "note": "In every method the tetragonal cell has distorted with the cell's own period, and only 27% of the Hf and Zr that could have eight bonds keep them. That can halve its permittivity.", "r²SCAN+rVV10": 22.1, "r²SCAN": 22.5, "PBEsol": 23.2, "LDA": 22.1}, {"member": "ZrO2", "note": "In every method the tetragonal cell has distorted with the cell's own period, and only 27% of the Hf and Zr that could have eight bonds keep them. That can halve its permittivity.", "r²SCAN+rVV10": 22.9, "r²SCAN": 23.3, "PBEsol": 23.9, "LDA": 22.6}], "agreement": {"margin": 0.2, "all methods": {"on_each_member's_sign": {"agree": 3, "disagree": 0}, "on_each_pair's_order": {"agree": 2, "disagree": 0, "too_close_to_tell": 1}}, "r²SCAN against r²SCAN+rVV10": {"on_each_member's_sign": {"agree": 3, "disagree": 0}, "on_each_pair's_order": {"agree": 3, "disagree": 0}, "mean_difference": 0.4, "mean_absolute_difference_as_percent_of_the_mean_size": 1.8, "mean_absolute_difference_in_changes_between_members_as_percent_of_their_mean_size": 0.0}, "PBEsol against r²SCAN+rVV10": {"on_each_member's_sign": {"agree": 3, "disagree": 0}, "on_each_pair's_order": {"agree": 3, "disagree": 0}, "mean_difference": 1.07, "mean_absolute_difference_as_percent_of_the_mean_size": 4.7, "mean_absolute_difference_in_changes_between_members_as_percent_of_their_mean_size": 12.5}, "LDA against r²SCAN+rVV10": {"on_each_member's_sign": {"agree": 3, "disagree": 0}, "on_each_pair's_order": {"agree": 2, "disagree": 0, "too_close_to_tell": 1}, "mean_difference": -0.167, "mean_absolute_difference_as_percent_of_the_mean_size": 0.7, "mean_absolute_difference_in_changes_between_members_as_percent_of_their_mean_size": 37.5}}}, {"quantity": "the monoclinic phase's static permittivity normal to the film, with its long axis (when stress-free) at about 55° to the film's normal, its twofold axis at about 55° to the film's normal and the normal within its obtuse angle", "methods_and_checks": ["DFT, for one domain at 0 K, from structures that the learned potential PET-MAD proposed. Each functional has its own relaxations. Against measurements, the static permittivity of stress-free cells in r²SCAN+rVV10 had errors of −31 to +145% (8 values) in HfO2 and its alloys and −11 to +27% (6 values) in ZrO2 and its alloys."], "members": [{"member": "Hf0.5Zr0.5O2", "r²SCAN+rVV10": 19.7, "r²SCAN": 19.6, "PBEsol": 20.6, "LDA": 19.6}, {"member": "HfO2", "r²SCAN+rVV10": 18.7, "r²SCAN": 18.8, "PBEsol": 19.6, "LDA": 18.7}, {"member": "ZrO2", "r²SCAN+rVV10": 20.9, "r²SCAN": 20.8, "PBEsol": 21.8, "LDA": 20.6}], "agreement": {"margin": 0.2, "all methods": {"on_each_member's_sign": {"agree": 3, "disagree": 0}, "on_each_pair's_order": {"agree": 3, "disagree": 0}}, "r²SCAN against r²SCAN+rVV10": {"on_each_member's_sign": {"agree": 3, "disagree": 0}, "on_each_pair's_order": {"agree": 3, "disagree": 0}, "mean_difference": -0.0333, "mean_absolute_difference_as_percent_of_the_mean_size": 0.5, "mean_absolute_difference_in_changes_between_members_as_percent_of_their_mean_size": 9.1}, "PBEsol against r²SCAN+rVV10": {"on_each_member's_sign": {"agree": 3, "disagree": 0}, "on_each_pair's_order": {"agree": 3, "disagree": 0}, "mean_difference": 0.9, "mean_absolute_difference_as_percent_of_the_mean_size": 4.6, "mean_absolute_difference_in_changes_between_members_as_percent_of_their_mean_size": 0.0}, "LDA against r²SCAN+rVV10": {"on_each_member's_sign": {"agree": 3, "disagree": 0}, "on_each_pair's_order": {"agree": 3, "disagree": 0}, "mean_difference": -0.133, "mean_absolute_difference_as_percent_of_the_mean_size": 0.7, "mean_absolute_difference_in_changes_between_members_as_percent_of_their_mean_size": 13.6}}}]}